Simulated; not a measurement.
{"formula": "Na4Mn3CrS8", "space_group": "C2/m", "property": "magnetic ground state among collinear orders", "method": {"name": "r²SCAN", "program": "dft", "known_error": "On metals of V to Ni other than oxides and halides in our tests, it told rightly whether a magnet has a net moment or is an antiferromagnet in 82 of 96, made strong magnets' net moments 14% too large on average, and gave moments to 13 of 22 that have no magnetic order. Its competing phases and elements may have used any of our builds. Put on one zero, their energies agreed within 0.13 meV per atom in nine of ten, but about one magnetic run in fifty ended in another state."}, "notes": ["The moments are spins alone, and a site's is that within a sphere whose radius is about 0.4 of its atom's shortest bond.", "A label such as Mn2 counts that element's sites, in the structure's order.", "The polarisation is averaged over about 0.1 eV.", "Moments that are too large can reverse the polarisation's sign, as they do in iron.", "In our tests r²SCAN made most magnetic metals' net moments too large, a few by over half. A weak moment can be several times too large, and even a large one may not be real.", "Without a U, r²SCAN can turn an insulating sulfide or selenide with moments into a metal, as r²SCAN did GaV₄S₈ in our tests, though most such metals had no gap in HSE06 either."], "caution": "Some of these results are doubtful; see the notes after them.", "values": {"magnetic_order": "ferrimagnetic", "kind_of_order_is_decided_in_this_method": false, "net_moment_μB_per_formula_unit": 1.01, "magnetisation_T": 0.04, "site_moments_μB": {"Mn2": 3.7, "Mn1": -3.66, "Cr": -2.7, "S1": 0.06}, "spin_polarisation_at_fermi_level_percent": 42, "list_of_orders": [{"order": "parallel spins", "energy_meV_per_magnetic_atom": 0}, {"order": "spins opposed in 2/3 of the Mn–Mn pairs at 3.60 Å, 1/3 of the Cr–Mn pairs at 3.60 Å and 2/3 of the Mn–Mn pairs at 6.84 Å", "energy_meV_per_magnetic_atom": 6.0}, {"order": "the ground state's order (spins opposed in 2/3 of the Mn–Mn pairs at 3.60 Å, 2/3 of the Cr–Mn pairs at 3.60 Å and 2/3 of the Mn–Mn pairs at 6.84 Å)", "energy_meV_per_magnetic_atom": 6.1}, {"order": "Cr opposed to Mn (spins opposed in none of the Mn–Mn pairs at 3.60 Å, all of the Cr–Mn pairs at 3.60 Å and none of the Mn–Mn pairs at 6.84 Å)", "energy_meV_per_magnetic_atom": 11.6}]}, "structure": {"cell": {"a": 12.255, "b": 7.315, "c": 7.719, "beta": 122.68}, "sites": [["Na", "2a", 0, 0, 0], ["Na", "2b", 0, 0.5, 0], ["Na", "4e", 0.25, 0.25, 0], ["Mn", "2c", 0, 0, 0.5], ["Mn", "4f", 0.25, 0.25, 0.5], ["Cr", "2d", 0, 0.5, 0.5], ["S", "4i", 0.2275, 0, 0.7081], ["S", "4i", 0.2656, 0, 0.296], ["S", "8j", 0.0191, 0.2574, 0.2989]], "relaxed_in": "r²SCAN", "starting_structure": "a calculated one from the Alexandria database"}, "ground_state": {"method": "r²SCAN", "program": "dft", "energy_above_hull_meV_per_atom": 22}, "notes_on_the_results": {"notes": ["By their coarse meshes of k-points, the list's energies can be several meV off.", "The crystal's relaxation began in space group R-3m with 16 atoms in the primitive cell, and didn't keep that symmetry.", "The magnetic order is undecided, since the lowest states are too close to rank with confidence. One of them has a net moment of 6.9 μB per formula unit, and the values are for another. Spins are opposed in all of the Cr–Mn2 pairs at 3.57 Å and in all of the Mn1–Mn2 pairs at 3.57 Å.", "This is the lowest state found from ten collinear starts. The list's distances and energies, per Mn or Cr atom, are from rougher runs with fewer k-points, on the structure relaxed from parallel spins. With the two compared states relaxed and with the full k-points, this state lies 21 meV per Mn or Cr atom below parallel spins. The list leaves out further states, from +10.3 up.", "This order ends lower than in the list, after a relaxation that strains the crystal by up to 2.0% and shifts atoms by up to 0.11 Å."]}}